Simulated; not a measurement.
{"formula": "C4H12Mo5N2O16", "space_group": "C2/c", "property": "relaxed structure and formation energy", "method": {"name": "r²SCAN+U+rVV10 (U = 2.7 eV on Mo)", "program": "dft", "known_error": "On molecular and organic crystals with hydrogen in our tests, none with a Hubbard U, it put 14 formation energies 0.1 eV per atom below their measured enthalpies, and made volumes 5% too small, on average. Its competing phases and elements may have used any of our builds. Put on one zero, their energies agreed within 0.13 meV per atom in nine of ten, but about one magnetic run in fifty ended in another state."}, "notes": ["The hull is built from a list of measured and predicted phases of these elements, in the same method. Most of those were relaxed by a learned potential and then loosely by DFT, which in a few left the potential's cell as it was.", "The energies of the metals with a U, and of O₂, F₂ and Cl₂, each have a shift that is fitted to measured formation enthalpies.", "The formation energy leaves out zero-point energy, which matters with so much hydrogen, and in our tests those of compounds rich in N–H bonds lay 0.06 to 0.19 eV per atom below their measured enthalpies.", "An organic compound can lie far above the hull and still keep, since its bonds change only over high barriers.", "The groups are judged by their atoms' distances, and leave out bonds to metals.", "A label such as H1 counts that element's sites, in the structure's order.", "The formation energy is relative to N₂ molecules, H₂ molecules, Mo's fitted energy, graphite and O₂'s fitted energy.", "Our list of phases has no other structure of this formula, so none was compared.", "In our tests on oxides, the gap in r²SCAN with a U missed measured ones by 0.5 eV on average, and was about as often too wide as too narrow."], "values": {"formation_energy_eV_per_atom": -1.133, "energy_above_hull_meV_per_atom": 186, "band_gap_eV": 3.32, "gap_is_direct": false, "least_direct_gap_eV": 3.34, "density_g_per_cm3": 3.31, "volume_Å3_per_atom": 10.61, "magnetic_order": "none", "covalent_groups_of_non_metals_per_formula_unit": {"C4H12N2": 1}, "dimensions_of_bonding": 2, "is_polar": false, "nearest_neighbours_Å": {"N–H": 1.04, "H–C": 1.09, "H–O": 1.63, "Mo–O": 1.69}, "neighbours": {"N": "2 H at 1.04 and 1.05 Å (104° apart) and 2 C at 1.48 and 1.49 Å (C–N–C 113°)", "H1 and H2": "1 N at 1.04 to 1.05 Å, facing 1 O at 1.63 to 1.73 Å (N–H···O 163 to 173°)", "H3, H4, H5 and H6": "1 C at 1.09 Å", "Mo1 and Mo2": "6 O (4 at 1.72 to 1.97 and 2 at 2.24 to 2.41 Å) [MoO₆ octahedron, uneven bonds, angles 72 to 107°]", "Mo3": "6 O (2 at 1.69 to 1.71, 2 at 1.93 to 1.95 and 2 at 2.24 to 2.35 Å, the nearest two 103° apart) [MoO₆ octahedron, uneven bonds, angles 72 to 106°]", "C1 and C2": "2 H at 1.09 Å (108° apart), 1 N at 1.48 to 1.49 Å and 1 C at 1.51 Å (N–C–C 110°)", "O1": "3 Mo (1 at 1.84, 1 at 2.24 and 1 at 2.26 Å)", "O2 and O4": "2 Mo (1 at 1.72 and 1 at 2.35 to 2.41 Å) (168 to 173° apart)", "O3": "3 Mo (1 at 1.95, 1 at 1.97 and 1 at 2.24 Å, the nearest two 143° apart)", "O5": "1 H at 1.63 Å (bonded to another atom) and 2 Mo at 1.92 and 1.93 Å (Mo–O–Mo 120°)", "O6, O7 and O8": "1 Mo at 1.69 to 1.72 Å"}, "shortest_distances_of_other_pairs_Å": {"Mo–Mo": 3.31}, "lowest_mixture_of_other_formulas": [{"formula": "(NH4)4(CO3)(HCO3)2·H2O", "space_group": "Fmm2", "share_of_atoms": 0.474, "formation_energy_eV_per_atom": -0.93, "structure_is_from": "the Materials Project"}, {"formula": "MoO2", "space_group": "P4_2/mnm", "share_of_atoms": 0.385, "formation_energy_eV_per_atom": -2.067, "structure_is_from": "the Materials Project"}, {"formula": "H2O", "space_group": "R-3", "share_of_atoms": 0.077, "formation_energy_eV_per_atom": -1.085, "structure_is_from": "the Materials Project"}, {"formula": "C", "share_of_atoms": 0.064}], "energy_above_that_mixture_meV_per_atom": 186}, "measured": ["Measured at an unlisted temperature: a = 23.400 Å, b = 5.622 Å, c = 14.413 Å and β = 115.96° (Guillou and Férey, Journal of Solid State Chemistry, 1999; COD 6000734). The relaxed volume is 3.0% smaller. In the measured cell, the relaxed fractional coordinates put every atom but H within 0.07 Å of its measured place, and every H within 0.20 Å. A measured place of H is often rough, above all where it was found with X-rays, which hardly see H and put it too near the atom that it is bonded to.", "Measured: volume 10.93 Å³/atom (293 K, diffraction)."], "structure": {"cell": {"a": 23.288, "b": 5.54, "c": 14.266, "beta": 115.99}, "sites": [["N", "8f", 0.185, 0.2579, 0.4245], ["H", "8f", 0.1458, 0.1842, 0.361], ["H", "8f", 0.1674, 0.4155, 0.4421], ["H", "8f", 0.1662, 0.0672, 0.5355], ["H", "8f", 0.2157, 0.0837, -0.0107], ["H", "8f", 0.2192, 0.4384, 0.3294], ["H", "8f", 0.2486, 0.1416, 0.3656], ["Mo", "4e", 0, 0.1498, 0.25], ["Mo", "8f", 0.055, 0.3324, 0.9789], ["Mo", "8f", 0.0938, 0.2112, 0.6895], ["C", "8f", 0.2056, 0.0905, 0.5146], ["C", "8f", 0.237, 0.3095, 0.3935], ["O", "8f", 0.0108, 0.1676, 0.8562], ["O", "8f", 0.0245, 0.3389, 0.3563], ["O", "8f", 0.0483, 0.3874, 0.5592], ["O", "8f", 0.0666, 0.108, 0.069], ["O", "8f", 0.0838, 0.0482, 0.2716], ["O", "8f", 0.1067, 0.4442, 0.7733], ["O", "8f", 0.1306, 0.3818, 0.99], ["O", "8f", 0.1685, 0.1558, 0.6996]], "relaxed_in": "r²SCAN+U+rVV10 (U = 2.7 eV on Mo)", "before_relaxation": {"source": "a measured one from the Crystallography Open Database", "space_group": "C2/c", "cell": {"a": 23.4, "b": 5.622, "c": 14.413, "beta": 115.96}, "sites": [["N", "8f", 0.185, 0.2481, 0.4249], ["H", "8f", 0.1523, 0.1779, 0.3721], ["H", "8f", 0.1708, 0.3859, 0.4389], ["H", "8f", 0.1724, 0.0673, 0.5359], ["H", "8f", 0.2188, 0.0621, 0.0001], ["H", "8f", 0.2215, 0.4082, 0.3355], ["H", "8f", 0.2498, 0.1531, 0.3724], ["Mo", "4e", 0, 0.1396, 0.25], ["Mo", "8f", 0.0538, 0.3309, 0.9795], ["Mo", "8f", 0.0929, 0.2175, 0.6907], ["C", "8f", 0.2068, 0.0917, 0.5166], ["C", "8f", 0.2369, 0.2993, 0.3936], ["O", "8f", 0.01, 0.172, 0.8553], ["O", "8f", 0.024, 0.3277, 0.3546], ["O", "8f", 0.048, 0.3906, 0.5598], ["O", "8f", 0.0666, 0.1073, 0.0674], ["O", "8f", 0.0846, 0.0429, 0.272], ["O", "8f", 0.1069, 0.4465, 0.774], ["O", "8f", 0.1284, 0.3844, 0.9884], ["O", "8f", 0.1669, 0.1639, 0.6984]]}}, "notes_on_the_results": {"notes": ["DFT reaches this structure both by itself and after a learned potential has taken the relaxation's first steps. No distortion of lower symmetry was looked for, except any that an order of spins or orbitals brings, so the crystal may be unstable against one.", "Through their 6 O, Mo1 and Mo2 each share edges with 2 Mo, and corners with 4 Mo (Mo–O–Mo 143 to 173°). Through its 6 O, Mo3 shares edges with 2 Mo, and corners with 2 Mo (Mo–O–Mo 143 to 173°). That count leaves out N and C.", "The strongest bonds, judged by their lengths, form layers and separate C₄H₁₂N₂ groups, and the shortest contact between those is H–O at 1.63 Å. Between atoms other than H it is N–O at 2.67 Å.", "The relaxed crystal is itself among the listed phases, and the Materials Project or the COD lists a sample in its space group.", "No moments survive from a start with parallel spins.", "Occupations of the d shells' natural orbitals, out of 1 for each spin, with U = 2.7 eV on Mo: Mo1, 0.41, 0.40, 0.39, 0.37, 0.36 in both spins; Mo2, 0.41, 0.40, 0.39, 0.38, 0.36 in both spins; Mo3, 0.43, 0.41, 0.39, 0.38, 0.36 in both spins.", "The band gap is indirect, from the zone-boundary point k = (1, 0, −0.5) to Γ. At their nearest, the two edges' k-points lie 0.29 Å⁻¹ apart. The least direct gap lies at the zone-boundary point k = (1, 0, 0). Here k is in the reciprocal axes of the conventional cell."]}, "run_times": {"relaxation_and_ground_state": ["The learned potential PET-MAD, first guess at the structure, which DFT may not use (78 atoms): 39 s on 4 vCPUs (AMD EPYC).", "r²SCAN+U+rVV10 single point, 2 runs (78 atoms, 16 k-points, spin-polarised): 19 to 29 s each on 16 vCPUs (Intel Xeon).", "r²SCAN+U+rVV10 relaxation, 4 runs (78 atoms): from 21 s (12 k-points, 5 steps) to 75 s (60 k-points, 2 steps) on 16 vCPUs (Intel Xeon), summing to 3.2 min.", "r²SCAN+U+rVV10 single point with band energies, 2 runs (78 atoms, 60 k-points): 56 s (bands at 32 k-points) and 1.8 min (bands at 60 k-points) on 16 vCPUs (Intel Xeon).", "Together these used 1.9 vCPU-hours."]}}